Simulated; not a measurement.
{"formula": "NbNiCu", "space_group": "P6/mmm", "property": "electric field gradients and quadrupole couplings", "method": {"name": "r²SCAN", "program": "our DFT code", "known_error": "In our tests on 74 crystals, 83 quadrupole couplings of various elements lay typically 10% from the measured ones, and within 25% four times in five, though small ones can be far off."}, "notes": ["The gradients are for atoms at rest. Vzz is the tensor's principal value of largest size. A coupling is the size of eQVzz/h, for the isotope's tabulated quadrupole moment Q (Stone, IAEA, INDC(NDS)-0833, 2021).", "The gradient at Ni is less sure than the known error says. In our repeats of gradients over 0.3 × 10²¹ V/m² that passed our other checks, our DFT code's and VASP's sizes differed by over a quarter at 17 of 48 sites of Ni and 12 of 44 of Ir, against 4% of all others."], "caution": "Some of these results are doubtful; see the notes after them.", "structure": {"cell": {"a": 4.178, "c": 5.223}, "sites": [["Nb", "2e", 0, 0, 0.2384], ["Ni", "2c", "1/3", "2/3", 0], ["Cu", "2d", "1/3", "2/3", 0.5]], "relaxed_in": "r²SCAN", "starting_structure": "a calculated one from the Alexandria database"}, "values": {"sites": {"Nb": {"Vzz_1e21_V_per_m2": 7.98, "asymmetry": 0.0, "isotope": "93Nb", "quadrupole_coupling_size_MHz": 61.8, "highest_NQR_line_MHz": 10.3}, "Ni": {"Vzz_1e21_V_per_m2": 3.07, "asymmetry": 0.0, "isotope": "61Ni", "quadrupole_coupling_size_MHz": 12.0, "highest_NQR_line_MHz": 6.01}, "Cu": {"Vzz_1e21_V_per_m2": 0.35, "asymmetry": 0.0, "Vzz_axis": "along c (towards a neighbouring Ni)", "isotope": "63Cu", "quadrupole_coupling_size_MHz": 1.86, "highest_NQR_line_MHz": 0.929}}}, "ground_state": {"method": "r²SCAN", "program": "our DFT code", "energy_above_hull_meV_per_atom": 66, "magnetic_order": "none"}, "notes_on_the_results": {"notes": ["At Cu, a coarser mesh of k-points changes the gradient by 15%.", "By Löwdin's projections, Cu's d orbitals hold 9.67 electrons, and dxy + dx²−y² − (dxz + dyz)/2 − dz² is −0.04, with z along the axis of Vzz. These counts move charge from anions to cations, so they compare only between sites with like neighbours, and to about 0.03 electron. A positive imbalance makes Vzz more positive, but uneven p orbitals, which aren't counted, often outweigh it.", "At Nb and Ni, a coarser mesh of k-points may change the gradient by up to a quarter, or by 0.04 × 10²¹ V/m² where it is small."]}, "run_times": {"this_property": ["Our DFT code, r²SCAN single point with electric field gradients, 2 runs (6 atoms): 28 s (2,700 k-points) and 51 s (6,400 k-points) on 4 vCPUs (Intel Xeon).", "Our DFT code, r²SCAN single point (6 atoms, 1,440 k-points): 27 s on 4 vCPUs (Intel Xeon).", "Together these used 7.1 vCPU-minutes."]}}